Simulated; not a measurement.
{"formula": "Ba2CaIn2O6", "space_group": "I4/mmm", "property": "refractive index and optical absorption", "method": {"name": "r²SCAN by independent particles, moved to HSE06's gap, without excitons, local fields, phonons or spin–orbit coupling", "program": "dft", "known_error": "In our tests on 54 crystals with direct gaps over 1.2 eV, it missed the refractive index measured below the gap by 3% on average, while Abbe numbers were about a quarter too high, and absorption near the edge was often only half the measured."}, "notes": ["The onsets share the error of HSE06's gap. In our tests on 31 oxides and halides of Zn, Cd, Ga, In, Ge, Sn or Sb, HSE06's gap was nearly always narrower than the measured one, by 0.55 eV on average.", "The remaining notes are on the crystal's structure and ground state.", "The gap of an oxide of Zn, Cd, In or tetravalent Sn in r²SCAN is often half the real one."], "caution": "Some of these results are doubtful; see the notes after them.", "values": {"refractive_index_at_long_wavelengths": 1.97, "electronic_permittivity": 3.88, "refractive_index_at_589_nm": 2.03, "refractive_index_at_589_nm_by_polarisation": {"across c": 2.04, "along c": 2.01}, "birefringence_at_long_wavelengths": 0.025, "birefringence_at_589_nm": 0.03, "abbe_number": null, "onset_of_direct_absorption_at_1_per_μm_eV": 3.17, "onset_above_band_gap_eV": 0.89, "onset_of_direct_absorption_at_10_per_μm_eV": 5.29, "direct_absorption_at_589_nm_per_μm": 0, "efficiency_of_an_ideal_solar_cell_0.5_μm_thick_by_direct_absorption_percent": 2.0}, "structure": {"cell": {"a": 4.124, "c": 20.668}, "sites": [["Ba", "4e", 0, 0, 0.1803], ["Ca", "2a", 0, 0, 0], ["In", "4e", 0, 0, 0.4074], ["O", "4e", 0, 0, 0.3054], ["O", "8g", 0, 0.5, 0.0725]], "relaxed_in": "r²SCAN", "starting_structure": "a calculated one from the Open Quantum Materials Database"}, "ground_state": {"method": "r²SCAN", "program": "dft", "energy_above_hull_meV_per_atom": 35, "magnetic_order": "none"}, "notes_on_the_results": {"notes": ["Every transition is moved up by 0.89 eV, which makes the least direct gap 3.10 eV, as in HSE06. The band gap in HSE06 is 2.29 eV, and without phonons nothing is absorbed between the two.", "The transition across r²SCAN's least direct gap, at Γ, is allowed: its Kane energy 2|p|²/m is 1.17 eV, as a mean over polarisations (0.00 across c and 3.5 along c).", "Some polarisation reaches 1 per μm at 3.11 eV, and at 3.32 eV all of them do, a spread of 0.21 eV. By axis, it is first reached at 3.32 eV across c and 3.11 eV along c.", "Up to 10 eV, the mean ε₂, smoothed, has peaks of 1.0 at 3.7 eV and 5.1 at 8.1 eV.", "The mean index rises by 0.0508 from 656 to 486 nm, for an Abbe number of 20.2, which doesn't count, since with phonons the crystal would absorb some of that light across its indirect gap.", "Sunlight (AM1.5G) offers 9.2 mA/cm² above the band gap of 2.29 eV, of which a film 500 nm thick on a mirror, with no reflection at its front, absorbs 1.1 by direct transitions. With only the radiative loss of a perfect absorber with that gap, a film's efficiency would be 2.0%. With so indirect a gap a real film also absorbs with a phonon's help, as silicon does, and could be far more efficient."]}, "run_times": {"this_property": ["HSE06 single point with band energies (11 atoms, 64 k-points, bands at 1 k-point): 21 s on 16 vCPUs (AMD EPYC).", "r²SCAN single point with independent-particle optics, 2 runs (11 atoms, 100 k-points): 10 s (1 k-point for the optics, 32 empty bands) and 2.3 min (52 empty bands) on 4 vCPUs (AMD EPYC).", "Together these used 16 vCPU-minutes."]}}